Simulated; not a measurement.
{"formula": "Y6In2O", "space_group": "Fm-3m", "property": "surface energy and work function", "of": {"face": "(1 0 0)", "terminations": ["Y2In2, with Y4O at 2.42 Å beneath it as cut", "Y4O, with Y2In2 at 2.42 Å beneath it as cut"]}, "method": {"name": "r²SCAN on a slab", "program": "dft", "known_error": "In our r²SCAN tests on four faces of Fe and Ni, work functions were 0.25 to 1.0 eV too low, and Fe's mean surface energy matched measurement; other magnets' are untested."}, "notes": ["The slab was started in the crystal's magnetic order, and no other was tried at the face.", "The surface stress is rough: in our test on one face of a metal, it went from 0.8 to 1.9 N/m with the mesh and the thickness.", "The slab's two sides differ, so its energy and stress are their means, and any pair of numbers is in the order of the terminations.", "The slab is bare and stoichiometric. A learned potential (PET-OMat) chose its cut and starting positions, from which r²SCAN relaxed it, with its middle held. A reconstruction may have been missed, and no other thickness was tried."], "caution": "The crystal's structure or ground state is in some doubt; see the notes after the results.", "values": {"mean_surface_energy_J_per_m2": 1.01, "work_function_eV": [2.96, 3.26], "mean_tensile_surface_stress_averaged_over_directions_N_per_m": 1.7, "outer_atoms_move_out_from_slab_middle_A": [{"Y": {"least": 0.03, "greatest": 0.22}, "In": -0.21}, {"Y": -0.03, "O": 0.06}]}, "structure": {"cell": {"a": 9.701}, "sites": [["Y", "24e", 0.2492, 0, 0], ["In", "8c", 0.25, 0.25, 0.25], ["O", "4a", 0, 0, 0]], "relaxed_in": "r²SCAN", "starting_structure": "a calculated one from the Alexandria database", "slab": {"atoms": 27, "thickness_A": 14.6, "surface_cell": {"a": 6.86, "b": 6.86, "gamma": 90.0}}}, "ground_state": {"method": "r²SCAN", "program": "dft", "energy_above_hull_meV_per_atom": 57, "magnetic_order": "ferromagnetic", "kind_of_order_is_decided_in_this_method": false}, "notes_on_the_results": {"notes": ["The cut breaks 17.0 Y–In (3.43 Å), 17.0 Y–Y (3.42 to 3.44 Å) and 2.1 Y–O (2.42 Å) bonds per nm², for the two new faces together.", "The remaining notes are on the crystal's structure and ground state.", "The magnetic order is undecided, since the lowest states are too close to rank with confidence. DFT often gives a metal weak moments that the real one lacks, so this one's may not be real."]}, "run_times": {"this_property": ["The learned potential PET-OMat, first guess at the structure, which DFT may not use (9 atoms): 8 s on 4 vCPUs (AMD EPYC).", "The learned potential PET-OMat, screening and relaxations of candidate slabs, 3 runs (at most 96 atoms): from 23 s (1 face) to 90 s (7 faces) on 16 vCPUs (AMD EPYC), summing to 2.6 min.", "r²SCAN relaxation in a fixed cell, 6 runs (spin-polarised, cell with vacuum): from 50 s (18 atoms, 36 k-points, 5 steps) to 4.5 min (27 atoms, 24 k-points, 6 steps) on 16 vCPUs (AMD EPYC), summing to 14 min.", "r²SCAN single point, 9 runs (spin-polarised): from 40 s (9 atoms, 896 k-points) to 3.1 min (36 atoms, 40 k-points, cell with vacuum) on 16 vCPUs (AMD EPYC), summing to 18 min.", "r²SCAN single point (9 atoms, 768 k-points, spin-polarised): 2.7 min on 4 vCPUs (AMD EPYC).", "Together these used 9.4 vCPU-hours.", "These runs were for 6 cuts of its faces together."]}}